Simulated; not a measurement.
{"formula": "Sb2S3", "space_group": "C2/m", "property": "point defect", "of": {"defect": "S on Sb's site", "site": ["Sb", "4i", 0.0068, 0, 0.2928]}, "method": {"name": "DD-RSH-CAM supercell at one k-point, with the atoms held where r²SCAN+rVV10 left them after a search in PBEsol, and corrected for its size", "program": "VASP 6.6.1, with our DFT code for the band gap and the permittivities, and pydefect 0.10.1 for the correction", "known_error": "This sort of defect wasn't checked systematically, but donors' levels deeper than 0.1 eV were 0.4 eV from measured ones on average, and anion vacancies' 0.2 eV."}, "notes": ["Charges from +1 to −1 were calculated, in a supercell of 50 atoms whose images lie 9.5 Å apart. There, at one mean-value k-point, away from Γ, VASP relaxed 13 defect structures with PBEsol, and then, with r²SCAN+rVV10, the best at each charge that the defect held. A relaxation stops, often at its first step in the second functional, once it is predicted to gain under 4 meV more in the first or 8 meV in the second, and that gain is counted. One that runs out of steps may have up to 50 meV left. The size correction (after Kumagai and Oba) uses a static permittivity of 7 to 92 by axis. Of two sites it is on the one that is lowest at a charge of +1, by 0.28 eV in PBEsol. Its other charges were started only there, and on another site its levels may differ.", "VASP then ran DD-RSH-CAM on four of the defect's structures and on the perfect cell, with the atoms held. Those are the states that were stable in r²SCAN or might become so, and the hybrid hasn't tested any other charge. The valence-band top is the perfect cell's highest level, moved by r²SCAN's step from its k-point to the true top, and the gap of 1.8 eV is DD-RSH-CAM's by our DFT code. These values leave out spin–orbit coupling, which narrows the ground state's gap by 0.04 eV. DD-RSH-CAM's share of exact exchange falls from 100% at short range to 11% at long range, which is the inverse of the crystal's electronic permittivity, and is half way between at 0.4 Å.", "Only the nearest neighbours are listed, so longer bonds may be left out.", "The remaining notes are on the crystal's structure and ground state.", "The gap in r²SCAN+rVV10 is typically 20 to 30% too narrow, by our tests."], "caution": "The crystal's structure or ground state is in some doubt; see the notes after the results.", "structure": {"cell": {"a": 14.374, "b": 3.793, "c": 9.482, "beta": 97.82}, "sites": [["Sb", "4i", 0.0068, 0, 0.2928], ["Sb", "4i", 0.2461, 0, 0.6832], ["S", "4i", 0.1509, 0, 0.1715], ["S", "4i", 0.3533, 0, 0.5034], ["S", "4i", 0.4301, 0, 0.1468]], "relaxed_in": "r²SCAN+rVV10", "starting_structure": "a guess, made by putting other elements into another crystal's structure, and relaxing or resizing it with learned potentials"}, "values": {"host_band_gap_eV": 1.84, "stable_charges": [1, -1], "transition_levels": [{"charges": "+1/-1", "above_valence_band_eV": 0.68, "below_conduction_band_eV": 1.15}]}, "ground_state": {"method": "r²SCAN+rVV10", "program": "our DFT code", "energy_above_hull_meV_per_atom": 41, "magnetic_order": "none"}, "notes_on_the_results": {"notes": ["As the Fermi level rises through the gap, the defect's charge goes from +1 to −1. (+1/−1) lies 0.68 eV above the valence-band top and 1.15 eV below the conduction-band bottom. It takes more than one electron at once (negative U), and there the charge 0 lies 0.11 eV higher.", "Counting from the valence-band top, the study from r²SCAN+rVV10's energies, in HSE06's gap of 1.8 eV, has (+1/−1) at 0.65 eV. That puts (+1/−1) 1.11 eV below HSE06's conduction-band bottom.", "At a charge of +1, it has 3 S at 2.05 to 2.13 Å, where Sb had 3 S at 2.51 Å, and lies 0.4 Å off the site. At a charge of −1, it has 2 S at 2.05 to 2.07 Å, where Sb had 3 S at 2.51 Å (of which 1 S is now 3.41 Å away), and lies 0.7 Å off the site, and one S atom has moved 0.9 Å away from the defect's site.", "The remaining notes are on the crystal's structure and ground state.", "Started from a learned potential's guess instead, DFT relaxes the crystal into another form, with space group C2/m and 24.91 Å³ per atom, which is 13 meV per atom lower.", "The crystal lies 41 meV per atom above another structure of this formula, one from the Materials Project in space group Pnma."]}, "run_times": {"this_property": ["Our DFT code, r²SCAN DFPT permittivity and Born charges with their ground state (10 atoms, 108 k-points, further k-points of its own for the field's response): 33 s on 16 vCPUs (AMD EPYC).", "Our DFT code, RPA@r²SCAN dielectric matrix at one q-point with its ground state (10 atoms, 3 k-points, 1,068 empty bands, 150 eV screening cutoff): 24 s on 16 vCPUs (AMD EPYC).", "Our DFT code, DD-RSH-CAM single point (10 atoms, 60 k-points): 69 s on 16 vCPUs (AMD EPYC).", "Our DFT code, DD-RSH-CAM's screened stand-in single point with band energies (10 atoms, 60 k-points, bands at 6 k-points): 2.9 min on 16 vCPUs (AMD EPYC).", "Our DFT code, r²SCAN single point, 2 runs (10 atoms): 8 s (40 k-points) and 14 s (144 k-points) on 4 vCPUs (AMD EPYC).", "Our DFT code, r²SCAN single point with band energies (10 atoms, 40 k-points, bands at 98 k-points): 8 s on 16 vCPUs (AMD EPYC).", "Our DFT code, r²SCAN single point with band energies, 4 runs (10 atoms): from 8 s (40 k-points, bands at 10 k-points) to 21 s (80 k-points, bands at 4 k-points) on 4 vCPUs (AMD EPYC), summing to 55 s.", "Our DFT code, HSE06 single point with band energies (10 atoms, 60 k-points, bands at 6 k-points): 2.8 min on 16 vCPUs (AMD EPYC).", "Our DFT code, r²SCAN DFPT Γ-point phonons, permittivity and Born charges with their ground state (10 atoms, 108 k-points, further k-points of its own for the field's response): 50 s on 16 vCPUs (AMD EPYC).", "Our DFT code, r²SCAN DFPT Γ-point phonons with their ground state (10 atoms, 432 k-points): 79 s on 16 vCPUs (AMD EPYC).", "pydefect, finite-size charge corrections, 17 runs: 2 to 4 s each on 4 vCPUs (AMD EPYC), summing to 56 s.", "Its runs, timed or not, include those on the perfect crystal, and the semilocal search for the defect's structures."]}}